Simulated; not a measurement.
{"formula": "BaLa2In2O7", "space_group": "P4_2/mnm", "property": "point defect", "of": {"defect": "Zr on La's site"}, "method": {"name": "HSE06 supercell at one k-point, with the atoms held where r²SCAN left them after a search in PBEsol, and corrected for its size", "program": "VASP 6.6.1, with our DFT code for the band gap and the permittivities, and pydefect 0.10.1 for the correction"}, "notes": ["Charges from +1 to −1 were calculated, in a supercell of 96 atoms whose images lie 8.4 Å apart. There, at one mean-value k-point, away from Γ, VASP relaxed eleven defect structures with PBEsol, and then, with r²SCAN, the best at each charge that the defect held. A relaxation stops, often at its first step in the second functional, once it is predicted to gain under 4 meV more in the first or 8 meV in the second, and that gain is counted. One that runs out of steps may have up to 50 meV left. The size correction (after Kumagai and Oba) uses a static permittivity of 22.", "Each charge's spin was chosen at a k-point that splits degenerate levels, and in PBEsol unless another came close there, so a higher one may be the true one. Only the nearest neighbours are listed, so longer bonds may be left out.", "The remaining notes are on the crystal's structure and ground state.", "The gap in r²SCAN is typically 20 to 30% too narrow, by our tests."], "caution": "Some of these results are doubtful; see the notes after them.", "structure": {"cell": {"a": 5.942, "c": 20.798}, "sites": [["Ba", "4f", 0.2421, 0.2421, 0], ["La", "8j", 0.2257, 0.2257, 0.1846], ["In", "8j", 0.2424, 0.2424, 0.3989], ["O", "4e", 0, 0, 0.0914], ["O", "4e", 0, 0, 0.3679], ["O", "4g", 0.2969, 0.7031, 0], ["O", "8h", 0, 0.5, 0.1131], ["O", "8j", 0.3136, 0.3136, 0.29]], "relaxed_in": "r²SCAN", "starting_structure": "a measured one from the Crystallography Open Database"}, "values": {"host_band_gap_eV": 4.08, "stable_charges": [1, -1], "transition_levels": [{"charges": "+1/-1", "above_valence_band_eV": 3.72, "below_conduction_band_eV": 0.37}]}, "ground_state": {"method": "r²SCAN", "program": "our DFT code", "energy_above_hull_meV_per_atom": 0, "magnetic_order": "none"}, "notes_on_the_results": {"notes": ["VASP then ran HSE06 on three of the defect's structures and on the perfect cell, with the atoms held. Those are the states that were stable in r²SCAN or might become so, with any other spin that lay lowest in PBEsol but that neither of the two could hold, and the hybrid hasn't tested any other charge. The valence-band top is the perfect cell's highest level, moved by r²SCAN's step from its k-point to the true top, and the gap of 4.1 eV is HSE06's by our DFT code.", "As the Fermi level rises through the gap, the defect's charge goes from +1 to −1. (+1/−1) lies 3.72 eV above the valence-band top and 0.37 eV below the conduction-band bottom. It takes more than one electron at once (negative U), and there the charge 0 lies 0.36 eV higher by a hydrogen-like estimate.", "Counting from the valence-band top, the study from r²SCAN's energies, in the same gap, has (+1/−1) at 3.66 eV.", "At a charge of +1, it has 7 O at 1.99 to 2.54 Å, where La had 7 O at 2.31 to 2.71 Å. At a charge of −1, it has 6 O at 1.99 to 2.36 Å, where La had 7 O at 2.31 to 2.71 Å (of which 1 O is now 3.76 Å away), and one O atom has moved 2.1 Å off its site.", "Where Zr has a partly filled d or f shell, its levels are less sure, since its structures and spins come from semilocal functionals, and a hybrid too can misplace such a shell. At a charge of −1 the extra electrons spread widely from each of the search's usual starting structures that settled in PBEsol, whose conduction band lies too low. So four distorted starting structures were relaxed again at a k-point where that band lies 1.00 eV higher. The lowest structure that kept those electrons localised was relaxed in r²SCAN at the usual k-point, and kept them there too.", "HSE06 often makes so wide a gap too narrow, by a few tenths of an eV or, in the widest, by over 2 eV, so levels may lie further from one edge or both than is given, and one just inside the true gap may be missed."], "on_the_method": {"known_error": "Twenty donors' levels were 0.13 eV from measured ones on average, but the eight deeper than 0.1 eV were 0.3 off and the worst 1.2."}}, "run_times": {"this_property": ["Our DFT code, r²SCAN single point (48 atoms, 16 k-points): 24 s on 4 vCPUs (AMD EPYC).", "Our DFT code, HSE06 single point with band energies (48 atoms, 16 k-points, bands at 1 k-point): 5.1 min on 32 vCPUs (AMD EPYC).", "Our DFT code, r²SCAN single point with band energies (48 atoms, 36 k-points, bands at 4 k-points): 16 s on 16 vCPUs (AMD EPYC).", "Our DFT code, r²SCAN DFPT Γ-point phonons, permittivity and Born charges with their ground state (48 atoms, 16 k-points, further k-points of its own for the field's response): 3.8 min on 16 vCPUs (AMD EPYC).", "pydefect, finite-size charge corrections, 18 runs: 2 to 7 s each on 4 vCPUs, summing to 51 s.", "Its runs, timed or not, include those on the perfect crystal, and the semilocal search for the defect's structures."]}}